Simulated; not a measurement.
{"material": "amorphous SiO₂/largely crystalline HfO₂ with an oxide layer of 50% Gd and 50% Sm", "family": "dipole layers between amorphous silica and largely crystalline hafnia", "design": {"dopant": "Sm", "codopant": "Gd", "share": 50}, "added_cations_1e14_per_cm2": {"Gd": 3.63, "Sm": 3.63}, "method": "Learned potentials made this structure. NEP89 quenched the two films, and PET-MAD relaxed them, and then, with every mass set to 25 u, melted the middle of the stack at 5000 K, held it at 3200 K for 4.5 ps, cooled it to 1400 K in 9 ps and then to 100 K, and relaxed it. r²SCAN in VASP at 420 eV (PAW, Γ point, dipole correction) then relaxed it for up to 12 steps, towards 0.12 eV/Å. Atoms tagged 0 stayed where the potentials put them, and those tagged 2 moved as one body. A threshold shift is the vacuum step of a blank, which is the same stack with a layer of HfO₂, less this stack's. The learned potential is poor for open 4f shells, so it melted Y in place of Gd, and only the DFT relaxation tells the two apart. There Gd is trivalent, with its 4f electrons held in the core, so their levels are left out of the gap. The learned potential is poor for open 4f shells, so it melted Y in place of Sm, and only the DFT relaxation tells the two apart. There Sm is trivalent, with its 4f electrons held in the core, so their levels are left out of the gap. Our DFT code has no PAW file of Eu, Gd or Yb with 4f in the core, so VASP calculated these cells. The undoped ones are our DFT code's.", "check_against_measurements": "This method missed its check: for six elements, differences between mean shifts were 0.32 V off, where 0.25 was allowed and predicting no change gives 0.44. That supports a large change's direction, and not its size. The other quantities are unchecked. Measured with Gd alone, in other stacks: about −0.35 V from a cap of unknown dose, though +0.11 V without the gate's silicon overlayer (Caraveo-Frescas et al., Applied Physics Letters, 2012). No measured shift was compared for Sm.", "limits": "There is no silicon channel, gate metal or fixed charge, and the layer was put at the interface by hand. The potentials have no explicit long-range electrostatics. PET-MAD's energies favour large dipoles more than r²SCAN's do, so it probably exaggerates differences between layers. The slab's free faces can set its gap. The melt's height is fixed by an assumed volume for each oxide, which the added thickness mostly repeats.", "note": "This is one small glass. Its step scatters from glass to glass by 0.6 to 1.2 V, depending on the layer, so only the mean of many is a prediction. A state's shares are of its weight inside VASP's PAW spheres, and another division would give other shares.", "caution": "Some of these results are doubtful; see the notes after them.", "zero_of_the_shifts": "The blank only adds HfO₂ to HfO₂, which should shift nothing, yet its vacuum step lies 0.26 ± 0.05 V from that of the stack with no layer, for an unknown cause. So the zero of these shifts is unsure by about that much, and those from the blank were mostly more negative than the measured ones.", "threshold_shift_of_all_cells_V": {"mean": -0.564, "standard_error": 0.083, "cells": 127, "mean_from_the_stack_with_no_layer": -0.296}, "r2SCAN": {"vacuum_step_hafnia_less_silica_eV": -2.124, "slab_gap_eV": 3.803, "highest_filled_state_shares": {"O": 0.95, "Si": 0.0, "Hf": 0.0, "Sm": 0.0, "Gd": 0.05}, "lowest_empty_state_shares": {"O": 0.21, "Si": 0.01, "Hf": 0.46, "Sm": 0.29, "Gd": 0.04}, "threshold_shift_V": 0.759, "largest_force_left_eV_per_angstrom": 0.199, "dopants": {"Gd": {"effective_coordination_number": 5.54, "oxygen_bond_angstrom": 2.31, "share_of_its_oxygens_on_Si": 0.75, "share_of_its_oxygens_on_Hf": 0.35}, "Sm": {"effective_coordination_number": 5.13, "oxygen_bond_angstrom": 2.311, "share_of_its_oxygens_on_Si": 0.58, "share_of_its_oxygens_on_Hf": 0.58}}, "Si_O_Si_bridges": 39, "oxygens_on_one_Si": 18, "O_O_bonds": 0}, "structure_from_the_learned_potentials": {"cell_angstrom": [10.5, 10.5, 29.0], "elements": "O O O O O Si Si O Si Si Si Si O O O O O O Si O O O Si O Si Si O Si Si O O O O O O Si O O O O Si O O O O Si Si Si O O O Si Si Si O O O O O O O Si O O O Si O O Si Si O O Hf O O O Hf Hf O O O O Hf O O Hf O O Hf O Hf O O O Hf O O O O O Hf Hf O O O O O O O Hf O O O O O O O Hf Hf Hf Hf O O O O O Hf O O Hf Hf O O Hf Hf O O Hf Hf O Hf Hf O O O O Sm O O O Gd O Sm Gd O O Sm O Gd Sm O Gd O O", "tags": "00011101110100101100001110110011101000110001010010101100001001111000111112211211212111211122221112222112222221121112112221112222221211211211122111111111111111111111", "positions_angstrom": [[0.65, 7.372, 8.537], [7.923, 1.244, 8.766], [8.606, 9.774, 5.753], [1.153, 4.448, 13.107], [2.994, 9.854, 10.788], [7.768, 6.827, 9.904], [7.054, 9.508, 6.195], [6.419, 7.356, 10.623], [8.25, 2.794, 9.157], [6.268, 7.301, 12.223], [3.577, 5.791, 7.128], [8.296, 0.55, 16.629], [9.646, 9.429, 8.06], [1.666, 3.479, 5.201], [8.936, 7.908, 10.005], [0.365, 2.667, 7.299], [10.218, 6.583, 12.576], [3.863, 5.183, 11.133], [6.63, 6.561, 6.931], [2.725, 1.775, 6.822], [2.504, 6.864, 6.529], [7.392, 6.573, 8.375], [1.213, 5.921, 12.347], [1.127, 1.025, 11.46], [4.623, 4.604, 12.461], [6.426, 0.661, 8.503], [5.605, 0.921, 9.913], [8.729, 5.959, 12.484], [10.016, 9.482, 6.492], [9.395, 3.806, 5.428], [9.61, 3.054, 9.896], [7.757, 7.277, 13.017], [7.075, 3.018, 10.329], [0.58, 0.2, 6.309], [5.164, 3.116, 11.969], [1.262, 1.297, 7.312], [8.175, 3.65, 7.741], [7.003, 2.709, 5.502], [8.275, 5.651, 10.942], [2.42, 3.274, 9.996], [0.353, 3.848, 6.152], [1.536, 0.612, 8.741], [5.041, 6.431, 7.219], [6.449, 0.921, 12.28], [3.737, 4.37, 6.382], [5.863, 10.232, 13.205], [5.783, 1.675, 5.811], [3.136, 2.977, 5.817], [8.542, 4.723, 13.469], [4.432, 2.27, 5.084], [6.557, 7.533, 16.314], [7.929, 3.869, 6.154], [2.7, 4.83, 10.036], [1.616, 0.027, 10.296], [6.676, 9.743, 7.768], [6.801, 7.912, 6.026], [5.627, 1.62, 7.445], [6.175, 0.134, 5.369], [5.5, 8.728, 12.479], [0.434, 5.36, 6.769], [0.163, 8.031, 6.076], [10.219, 8.498, 9.242], [0.532, 9.288, 10.349], [3.99, 4.476, 13.951], [4.445, 10.467, 13.95], [0.928, 6.899, 6.982], [2.892, 5.455, 8.559], [7.207, 5.324, 6.044], [6.031, 2.025, 11.086], [2.712, 7.712, 15.379], [1.327, 5.479, 10.757], [3.082, 2.593, 16.223], [10.384, 2.814, 18.088], [1.509, 0.192, 21.903], [10.253, 8.297, 23.913], [8.828, 8.856, 19.104], [6.841, 7.959, 18.559], [3.256, 1.608, 22.387], [3.276, 9.462, 20.008], [10.26, 4.028, 19.795], [6.758, 0.238, 23.858], [3.278, 6.636, 20.296], [10.254, 6.857, 22.39], [3.253, 1.453, 20.109], [1.466, 1.302, 18.055], [8.462, 5.111, 19.712], [5.005, 7.971, 22.1], [5.094, 1.568, 18.14], [1.608, 0.234, 19.819], [5.67, 5.892, 12.743], [5.006, 9.444, 23.488], [8.516, 5.443, 21.904], [3.255, 0.239, 23.86], [8.502, 7.969, 22.102], [3.242, 2.71, 18.163], [4.717, 4.204, 17.812], [8.497, 3.658, 18.025], [6.752, 8.297, 23.916], [5.005, 2.722, 22.096], [6.757, 5.487, 23.859], [5.006, 4.194, 23.487], [1.536, 5.182, 19.781], [8.454, 6.459, 18.21], [10.258, 5.488, 23.863], [3.256, 5.489, 23.861], [3.256, 8.299, 23.914], [8.517, 0.191, 21.904], [1.508, 5.441, 21.904], [10.258, 0.237, 23.861], [10.222, 7.585, 18.44], [10.26, 1.13, 20.257], [8.506, 2.72, 22.101], [3.286, 4.1, 19.915], [7.361, 9.78, 17.02], [9.093, 0.996, 17.998], [1.505, 7.97, 22.103], [7.402, 1.838, 16.211], [3.237, 7.976, 18.702], [3.254, 6.859, 22.389], [6.753, 6.858, 22.39], [1.506, 9.444, 23.489], [4.895, 6.726, 18.247], [6.743, 6.636, 20.187], [1.589, 6.666, 18.403], [5.01, 0.195, 21.903], [10.258, 3.047, 23.911], [8.506, 9.443, 23.489], [6.754, 3.048, 23.912], [1.508, 2.72, 22.099], [1.508, 4.193, 23.488], [8.392, 0.159, 19.849], [3.258, 3.048, 23.913], [6.811, 1.398, 20.193], [4.918, 5.288, 19.738], [6.755, 1.61, 22.388], [10.224, 6.53, 20.25], [10.127, 8.116, 16.489], [8.509, 4.193, 23.488], [5.066, 0.174, 19.711], [6.616, 4.127, 19.609], [6.478, 3.131, 17.774], [10.257, 1.606, 22.387], [5.007, 5.444, 21.902], [1.578, 3.968, 18.062], [2.526, 6.159, 15.784], [6.662, 9.42, 19.991], [2.039, 4.092, 15.157], [4.258, 7.767, 14.837], [2.331, 6.961, 12.771], [6.674, 4.388, 16.156], [0.702, 3.049, 11.204], [2.889, 8.657, 16.762], [8.464, 3.62, 15.274], [5.21, 9.482, 15.982], [6.89, 9.806, 14.379], [1.044, 9.212, 18.624], [0.908, 9.931, 16.422], [9.406, 0.052, 15.557], [3.081, 8.986, 12.688], [8.307, 8.376, 15.246], [5.008, 9.218, 18.186], [5.05, 5.8, 15.94], [1.746, 8.801, 14.62], [10.434, 3.243, 16.082]]}, "structure_after_r2SCAN": {"cell_angstrom": [10.5, 10.5, 29.0], "elements": "O O O O O Si Si O Si Si Si Si O O O O O O Si O O O Si O Si Si O Si Si O O O O O O Si O O O O Si O O O O Si Si Si O O O Si Si Si O O O O O O O Si O O O Si O O Si Si O O Hf O O O Hf Hf O O O O Hf O O Hf O O Hf O Hf O O O Hf O O O O O Hf Hf O O O O O O O Hf O O O O O O O Hf Hf Hf Hf O O O O O Hf O O Hf Hf O O Hf Hf O O Hf Hf O Hf Hf O O O O Sm O O O Gd O Sm Gd O O Sm O Gd Sm O Gd O O", "tags": "00011101110100101100001110110011101000110001010010101100001001111000111112211211212111211122221112222112222221121112112221112222221211211211122111111111111111111111", "positions_angstrom": [[0.65, 7.372, 8.537], [7.923, 1.244, 8.766], [8.606, 9.774, 5.753], [1.117, 4.39, 13.028], [3.103, 9.594, 10.434], [7.771, 6.831, 9.871], [7.054, 9.508, 6.195], [6.368, 7.252, 10.55], [8.294, 2.787, 9.136], [6.241, 7.332, 12.137], [3.577, 5.791, 7.128], [8.185, 0.501, 16.432], [9.646, 9.429, 8.06], [1.666, 3.479, 5.201], [8.902, 7.951, 10.015], [0.365, 2.667, 7.299], [10.232, 6.579, 12.516], [3.887, 5.226, 11.101], [6.63, 6.561, 6.931], [2.725, 1.775, 6.822], [2.504, 6.864, 6.529], [7.392, 6.573, 8.375], [1.212, 5.879, 12.297], [1.505, 0.839, 11.506], [4.626, 4.644, 12.428], [6.426, 0.661, 8.503], [5.603, 0.975, 9.906], [8.75, 5.964, 12.352], [10.016, 9.482, 6.492], [9.395, 3.806, 5.428], [9.668, 2.932, 9.903], [7.77, 7.291, 12.83], [7.107, 3.091, 10.264], [0.58, 0.2, 6.309], [5.22, 3.188, 11.924], [1.262, 1.297, 7.312], [8.175, 3.65, 7.741], [7.003, 2.709, 5.502], [8.336, 5.625, 10.821], [2.533, 3.248, 9.99], [0.353, 3.848, 6.152], [1.536, 0.612, 8.741], [5.041, 6.431, 7.219], [6.564, 1.024, 12.207], [3.737, 4.37, 6.382], [5.876, 10.317, 13.039], [5.783, 1.675, 5.811], [3.136, 2.977, 5.817], [8.492, 4.752, 13.334], [4.432, 2.27, 5.084], [6.489, 7.546, 16.101], [7.929, 3.869, 6.154], [2.73, 4.825, 10.019], [1.745, -0.1, 10.194], [6.676, 9.743, 7.768], [6.801, 7.912, 6.026], [5.627, 1.62, 7.445], [6.175, 0.134, 5.369], [5.577, 8.812, 12.311], [0.434, 5.36, 6.769], [0.163, 8.031, 6.076], [10.208, 8.495, 9.243], [0.531, 9.293, 10.348], [3.987, 4.471, 13.902], [4.416, 10.579, 13.673], [0.928, 6.899, 6.982], [2.892, 5.455, 8.559], [7.207, 5.324, 6.044], [6.074, 2.104, 11.028], [2.655, 7.781, 15.125], [1.34, 5.428, 10.716], [2.983, 2.376, 16.056], [10.295, 2.768, 17.93], [1.438, 0.188, 21.606], [10.182, 8.294, 23.616], [8.774, 8.829, 18.904], [6.787, 7.957, 18.287], [3.185, 1.605, 22.089], [3.205, 9.462, 19.726], [10.2, 4.062, 19.541], [6.686, 0.235, 23.56], [3.205, 6.642, 20.016], [10.183, 6.853, 22.092], [3.182, 1.443, 19.875], [1.4, 1.324, 17.894], [8.383, 5.119, 19.424], [4.933, 7.968, 21.802], [4.991, 1.53, 17.926], [1.538, 0.209, 19.572], [5.622, 5.973, 12.778], [4.934, 9.441, 23.19], [8.445, 5.44, 21.606], [3.184, 0.236, 23.562], [8.431, 7.966, 21.804], [3.172, 2.657, 17.982], [4.602, 4.161, 17.564], [8.414, 3.594, 17.834], [6.68, 8.294, 23.618], [4.934, 2.719, 21.798], [6.686, 5.484, 23.561], [4.934, 4.191, 23.189], [1.461, 5.195, 19.494], [8.413, 6.453, 17.924], [10.187, 5.485, 23.566], [3.184, 5.486, 23.564], [3.185, 8.296, 23.616], [8.445, 0.188, 21.606], [1.436, 5.438, 21.606], [10.186, 0.234, 23.564], [10.169, 7.61, 18.184], [10.184, 1.168, 19.979], [8.435, 2.717, 21.804], [3.192, 4.107, 19.666], [7.312, 9.727, 16.903], [9.073, 0.946, 17.742], [1.434, 7.966, 21.805], [7.192, 1.728, 16.09], [3.175, 7.971, 18.42], [3.183, 6.856, 22.091], [6.682, 6.855, 22.092], [1.435, 9.441, 23.191], [4.811, 6.71, 17.978], [6.684, 6.637, 19.911], [1.518, 6.674, 18.134], [4.939, 0.192, 21.605], [10.186, 3.044, 23.613], [8.435, 9.44, 23.191], [6.683, 3.045, 23.615], [1.437, 2.716, 21.802], [1.437, 4.19, 23.191], [8.313, 0.14, 19.575], [3.187, 3.044, 23.615], [6.749, 1.398, 19.907], [4.826, 5.289, 19.452], [6.684, 1.607, 22.09], [10.162, 6.537, 19.977], [10.112, 8.172, 16.264], [8.438, 4.19, 23.19], [4.995, 0.136, 19.457], [6.524, 4.162, 19.336], [6.377, 3.108, 17.56], [10.186, 1.603, 22.089], [4.936, 5.441, 21.604], [1.507, 3.958, 17.775], [2.526, 6.245, 15.605], [6.606, 9.426, 19.728], [1.931, 4.059, 15.172], [4.199, 7.899, 14.576], [2.324, 6.923, 12.748], [6.612, 4.32, 15.954], [0.827, 2.871, 11.175], [2.832, 8.727, 16.525], [8.374, 3.422, 15.005], [5.121, 9.6, 15.786], [6.828, 9.892, 14.268], [0.963, 9.213, 18.405], [0.85, 10.104, 16.158], [9.248, 0.098, 15.282], [3.076, 9.03, 12.479], [8.292, 8.323, 14.979], [4.944, 9.178, 17.979], [5.004, 5.823, 15.64], [1.687, 8.889, 14.382], [10.351, 3.04, 15.922]]}, "notes_on_the_results": {"known_limit": "Where our DFT code holds a lanthanide's 4f shell in the core, it uses pslibrary's PAW files with an added f projector. That projector was set by agreement with VASP, so a repeat in VASP isn't wholly independent. "}, "run_times": ["melt and quench of 2 cells with the learned potential PET-MAD, 64 runs (164 atoms): 3,923 to 6,856 s each on 4 vCPUs (AMD EPYC).", "r²SCAN relaxation in VASP, 127 runs (164 atoms): 1,276 to 7,498 s each on 16 vCPUs (AMD EPYC, Intel Xeon).", "HSE06 single point in VASP, 4 runs (164 atoms): 1,474 to 2,266 s each on 16 vCPUs (AMD EPYC)."]}